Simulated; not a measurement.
{"formula": "BaSrMo2O8", "space_group": "I-4m2", "property": "phonon spectrum", "method": {"name": "harmonic phonons by finite displacements in r²SCAN", "program": "The DFT code for the forces and phonopy 4.13 for the interpolation, with our own scripts for the force constants and sums", "known_error": "In our tests of r²SCAN on insulators without moments, the highest optical frequency at Γ, without any longitudinal shift, was typically 1.3% from the measured one (91 crystals) and the entropy at 298 K 1.2% (62), with nine in ten within about 6 and 4%, but one soft polar mode was 30% too low."}, "notes": ["The force constants are from frozen waves at 4 distinct wavevectors, on a superlattice that is at least 13 Å across.", "The LO–TO splitting is from Born charges and ε∞ found by perturbation theory with r²SCAN.", "The sums over the modes are given whether or not the crystal survives to each temperature, and leave out anharmonicity and thermal expansion.", "An instability between the calculated wavevectors could be missed, as could a weak one to a uniform strain.", "The Debye temperature is that of a Debye spectrum with the same mean frequency, and can lie far from the usual one, which rests on the sound waves.", "The dispersion's lines are in the reciprocal axes of the conventional cell, and run from Γ up to the wave that doubles the primitive cell. A point with * is interpolated, which is least sure for the lowest branches, and can make a real mode imaginary. At ζ = 0 the longitudinal modes have their shift for that direction.", "Wavevectors q are in the reciprocal axes of the conventional cell.", "The remaining notes are on the crystal's structure and ground state.", "In a wide-gap oxide of Ti, V, Nb, Ta, Mo or W, the gap in r²SCAN is typically 0 to 15% below the measured edge of absorption, by our tests."], "values": {"has_imaginary_modes": false, "highest_frequency_cm-1": 939, "optical_frequencies_at_gamma_cm-1": [47, 73, 73, 90, 92, 92, 124, 124, 124, 133, 165, 165, 170, 188, 188, 275, 286, 286, 320, 330, 336, 336, 349, 370, 392, 821, 826, 826, 846, 846, 846, 914, 938], "frequencies_at_zone_boundary_cm-1": {"q = (0, 0, 1)": [19, 19, 65, 71, 84, 84, 98, 105, 105, 114, 114, 133, 134, 171, 173, 173, 185, 185, 283, 288, 288, 297, 326, 326, 346, 350, 372, 394, 819, 819, 858, 858, 864, 889, 913, 936], "q = (1/2, 0, 1/2)": [41, 59, 70, 75, 86, 90, 96, 109, 119, 126, 131, 132, 146, 151, 160, 170, 185, 194, 281, 292, 300, 306, 320, 325, 342, 347, 364, 401, 820, 827, 829, 845, 854, 913, 924, 938], "q = (1/2, 1/2, 0)": [52, 55, 75, 87, 89, 92, 94, 104, 104, 122, 124, 133, 138, 153, 157, 173, 179, 181, 286, 293, 298, 308, 311, 321, 356, 358, 365, 387, 825, 828, 842, 846, 880, 900, 914, 936]}, "dispersion_cm-1": {"(ζ, 0, 0)": {"ζ = 0": [0, 0, 0, 47, 73, 73, 90, 92, 92, 124, 124, 133, 147, 165, 169, 170, 188, 202, 275, 286, 295, 320, 330, 336, 336, 349, 370, 392, 821, 826, 843, 846, 846, 914, 917, 938], "ζ = 1/2*": [12, 48, 64, 74, 80, 84, 95, 100, 109, 116, 129, 130, 141, 151, 170, 174, 183, 184, 281, 287, 300, 307, 317, 332, 342, 362, 364, 392, 824, 824, 842, 853, 859, 909, 914, 936], "ζ = 1": [19, 19, 65, 71, 84, 84, 98, 105, 105, 114, 114, 133, 134, 171, 173, 173, 185, 185, 283, 288, 288, 297, 326, 326, 346, 350, 372, 394, 819, 819, 858, 858, 864, 889, 913, 936]}, "(ζ, ζ, 0)": {"ζ = 0": [0, 0, 0, 47, 73, 73, 90, 92, 92, 124, 124, 133, 147, 165, 169, 170, 188, 202, 275, 286, 295, 320, 330, 336, 336, 349, 370, 392, 821, 826, 843, 846, 846, 914, 917, 938], "ζ = 1/4*": [35, 39, 56, 61, 77, 84, 91, 97, 101, 118, 127, 135, 142, 160, 165, 171, 184, 193, 279, 288, 298, 312, 324, 329, 339, 357, 368, 390, 821, 828, 843, 847, 858, 912, 915, 937], "ζ = 1/2": [52, 55, 75, 87, 89, 92, 94, 104, 104, 122, 124, 133, 138, 153, 157, 173, 179, 181, 286, 293, 298, 308, 311, 321, 356, 358, 365, 387, 825, 828, 842, 846, 880, 900, 914, 936]}, "(0, 0, ζ)": {"ζ = 0": [0, 0, 0, 47, 73, 73, 90, 92, 92, 124, 124, 124, 146, 165, 165, 188, 188, 224, 275, 286, 286, 320, 330, 336, 336, 360, 370, 392, 826, 826, 826, 846, 846, 914, 933, 938], "ζ = 1/2*": [37, 37, 56, 56, 68, 85, 85, 102, 120, 128, 128, 135, 140, 170, 170, 173, 194, 194, 278, 290, 290, 309, 325, 325, 332, 346, 365, 407, 824, 828, 828, 844, 844, 914, 925, 939], "ζ = 1": [19, 19, 65, 71, 84, 84, 98, 105, 105, 114, 114, 133, 134, 171, 173, 173, 185, 185, 283, 288, 288, 297, 326, 326, 346, 350, 372, 394, 819, 819, 858, 858, 864, 889, 913, 936]}}, "density_of_states": {"bin_width_cm-1": 50, "percent_of_modes": [3, 18, 16, 14, 0, 8, 12, 7, 1, 0, 0, 0, 0, 0, 0, 0, 11, 3, 8]}, "mean_frequency_cm-1": 343, "mean_frequency_by_element_cm-1": {"Ba": 114, "Sr": 118, "Mo": 293, "O": 412}, "debye_temperature_of_the_mean_frequency_K": 657, "widest_gap_cm-1": 411, "branch_groups": [{"branches": 18, "range_cm-1": [0, 224], "kinetic_energy_percent": {"O": 46, "Mo": 21, "Ba": 17, "Sr": 17}}, {"branches": 9, "range_cm-1": [275, 372], "kinetic_energy_percent": {"O": 91}}, {"branches": 1, "range_cm-1": [387, 407], "kinetic_energy_percent": {"O": 79, "Mo": 20}}, {"branches": 8, "range_cm-1": [818, 939], "kinetic_energy_percent": {"O": 85, "Mo": 15}}], "zero_point_energy_meV_per_atom": 63.7, "vibrational_free_energy_meV_per_atom": {"50 K": 63, "100 K": 60, "200 K": 45, "298 K": 23, "600 K": -83, "1000 K": -279}, "vibrational_entropy_J_per_K_mol_atoms": {"50 K": 3.2, "100 K": 9.0, "200 K": 18.7, "298 K": 25.8, "600 K": 40.7, "1000 K": 52.7}, "isochoric_heat_capacity_J_per_K_mol_atoms": {"50 K": 5.7, "100 K": 11.2, "200 K": 16.6, "298 K": 19.3, "600 K": 22.9, "1000 K": 24.1}, "isochoric_specific_heat_at_298_K_J_per_g_K": 0.424, "mean_on_site_force_constant_N_per_m": {"Ba": 127, "Sr": 82, "Mo": 984, "O": 247}, "rms_displacement_along_one_axis_at_298_K_Å": {"Ba": 0.11, "Sr": 0.115, "Mo": 0.108, "O": 0.15}, "rms_displacement_along_one_axis_at_0_K_Å": {"Ba": 0.038, "Sr": 0.044, "Mo": 0.039, "O": 0.071}, "rms_displacement_by_axis_at_298_K_Å": {"Ba": {"c": 0.081, "perpendicular to c": 0.122}, "Sr": {"c": 0.092, "perpendicular to c": 0.125}, "Mo": {"c": 0.083, "perpendicular to c": 0.119}, "O": {"c": 0.125, "perpendicular to c": 0.161}}}, "measured": ["Measured on BaSr(MoO4)2 (alloy, I41/a): highest zone-centre phonon 892 cm⁻¹ (FT-Raman)."], "structure": {"cell": {"a": 7.859, "c": 6.988}, "sites": [["Ba", "2a", 0, 0, 0], ["Sr", "2c", 0, 0.5, 0.25], ["Mo", "2b", 0, 0, 0.5], ["Mo", "2d", 0, 0.5, 0.75], ["O", "8i", 0.18, 0, 0.6526], ["O", "8i", 0.3255, 0, 0.0907]], "relaxed_in": "r²SCAN", "starting_structure": "a calculated one from the Alexandria database"}, "ground_state": {"method": "r²SCAN", "program": "dft", "energy_above_hull_meV_per_atom": 50, "magnetic_order": "none"}, "notes_on_the_results": {"notes": ["The optical frequencies at Γ are without the shift of the longitudinal modes, which takes none above the highest.", "The zone's boundary is listed only where a wave doubles the cell. The softest mode there has 33% of its kinetic energy on Mo, 31% on Ba, 21% on O and 15% on Sr, and moves the atoms mostly perpendicular to c."]}, "run_times": {"this_property": ["r²SCAN single point, 17 runs (12 atoms, 4×4×4 k-mesh): 12 to 18 s each on 4 vCPUs (AMD EPYC), summing to 4.7 min.", "r²SCAN single point, 38 runs (24 atoms, 32 k-points): 6 to 14 s each on 16 vCPUs (AMD EPYC), summing to 6.7 min.", "r²SCAN DFPT permittivity and Born charges with their ground state (12 atoms, 45 k-points, further k-points of its own for the field's response): 19 s on 4 vCPUs (AMD EPYC).", "phonopy, phonon spectrum and thermal properties from given force constants (12 atoms): 2 s on 4 vCPUs (AMD EPYC).", "phonopy, phonon density of states from given force constants (12 atoms): 2 s on 4 vCPUs (AMD EPYC).", "phonopy, phonon dispersion from given force constants (12 atoms): 2 s on 4 vCPUs (AMD EPYC).", "Together these used 2.1 vCPU-hours."]}}